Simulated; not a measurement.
{"formula": "Mo5Cr", "space_group": "Cmmm", "property": "Bader charges", "method": {"name": "r²SCAN, with Bader's analysis of the density", "program": "our DFT code", "known_error": "In our tests on over 100 crystals, our DFT code's and VASP's mean charges of an element differed by 0.01 e in the median, and by about 0.3 e at most, in perchlorates, where our DFT code's match a calculation with all the electrons."}, "notes": ["Sites are numbered by element in the order of the structure's list, and are given only where an element's atoms differ by 0.05 e or more.", "A Bader charge is not an oxidation state: in a salt it's usually smaller, and in an alloy it also counts how the atoms share the space.", "Our own script averages the atoms' charges, and gives any maximum of the density on a bond between two like atoms of a non-metal or metalloid to those atoms.", "Electrons between the atoms, as in an electride, count as an atom's unless the density has a maximum there.", "The remaining notes are on the crystal's structure and ground state.", "r²SCAN puts the magnetic metals Cr, Fe and Co too low in energy beside many of their compounds, so one that has been made can seem unstable, most of all where that element is among its competing phases.", "r²SCAN can give a metal moments that are too large, or that the real one lacks, and can choose the wrong order."], "values": {"mean_charges_e": {"Mo": -0.05, "Cr": 0.27}, "charges_of_unlike_sites_e": {"Mo1": -0.11, "Mo2": -0.03, "Mo3": -0.05}, "mean_basin_volumes_Å3": {"Mo": 15.7, "Cr": 12.0}}, "structure": {"cell": {"a": 3.119, "b": 13.205, "c": 4.402}, "sites": [["Mo", "2a", 0, 0, 0], ["Mo", "4i", 0, 0.3357, 0], ["Mo", "4j", 0, 0.1655, 0.5], ["Cr", "2c", 0.5, 0, 0.5]], "relaxed_in": "r²SCAN", "starting_structure": "a calculated one from the Alexandria database"}, "ground_state": {"method": "r²SCAN", "program": "our DFT code", "energy_above_hull_meV_per_atom": 86, "magnetic_order": "antiferromagnetic"}, "run_times": {"this_property": ["Our DFT code, r²SCAN single point with Bader charges (12 atoms, 486 k-points, spin-polarised): 52 s on 16 vCPUs (AMD EPYC)."]}}